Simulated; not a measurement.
{"formula": "Ba6Cd2In", "space_group": "Fmmm", "property": "plasma frequency and Fermi velocity", "method": {"name": "r²SCAN", "program": "The DFT code and BoltzTraP2 26.3.1", "known_error": "In our tests on 28 metals, its plasma frequencies missed the measured ones by 13% in the median and were mostly too high, most of all in the magnets Fe and FeSn, at 1.7 and 2.6 times the measured."}, "notes": ["BoltzTraP2 interpolated the bands from 561 irreducible k-points. The sums over the Fermi surface are at 300 K, without spin–orbit coupling. The plasma frequency is Drude's, unscreened. All electrons are taken to have one mean free path λ, which isn't calculated. Correlations that make electrons heavier are left out."], "structure": {"cell": {"a": 6.082, "b": 15.476, "c": 18.231}, "sites": [["Ba", "8h", 0, 0.3709, 0], ["Ba", "16m", 0, 0.1279, 0.1666], ["Cd", "8i", 0, 0, 0.3334], ["In", "4a", 0, 0, 0]], "relaxed_in": "r²SCAN", "starting_structure": "a calculated one from the Alexandria database"}, "values": {"plasma_frequency_eV": 2.72, "rms_fermi_velocity_1e5_m_per_s": 4.09, "resistivity_times_mean_free_path_1e-16_ohm_m2": 28.5, "lowest_plasma_frequency_eV": 2.35, "highest_plasma_frequency_eV": 2.93, "resistivity_times_mean_free_path_along_best_axis_1e-16_ohm_m2": 24.2, "resistivity_times_mean_free_path_along_worst_axis_1e-16_ohm_m2": 39.0}, "ground_state": {"method": "r²SCAN", "program": "dft", "energy_above_hull_meV_per_atom": 6, "magnetic_order": "none"}, "notes_on_the_results": {"notes": ["The plasma frequency is 2.93 eV along a, 2.86 along c and 2.35 along b, with a root mean square of 2.72. On their own k-mesh, these sums have 0.81 states per eV and atom at the Fermi level.", "The resistivity times λ is 24.2 × 10⁻¹⁶ Ω m² along a, 26.2 along c and 39.0 along b, with a harmonic mean of 28.5."]}, "run_times": {"this_property": ["r²SCAN single point with band energies, 7 runs (9 atoms, 160 k-points): from 15 s (bands at 44 k-points) to 40 s (bands at 320 k-points) on 16 vCPUs (Intel Xeon), summing to 3.5 min.", "BoltzTraP2, band interpolation and Boltzmann transport, 4 runs (9 atoms, 7 bands): from 2 s (44 irreducible k-points) to 3 s (561 irreducible k-points) on 4 vCPUs, summing to 11 s.", "Together these used 56 vCPU-minutes."]}}